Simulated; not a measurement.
{"formula": "CaFe6As4", "space_group": "P-6m2", "property": "magnetic moments under pressure", "method": {"name": "r²SCAN, from cells of slightly less and more volume with the shape and atoms relaxed, at 0 K", "program": "dft", "known_error": "In our tests of r²SCAN on three strongly magnetic metals, the net moment's fall with pressure was within 12% of the measured one in two of them, but three times too small in YFe₂, and in 29 crystals whose d ln m/d ln V was 1 or more, another meta-GGA found no magnetic order in half, and typically differed by a factor of two in the rest."}, "notes": ["The remaining notes are on the crystal's structure and ground state.", "r²SCAN puts the magnetic metals Cr, Fe and Co too low in energy beside many of their compounds, so one that has been made can seem unstable, most of all where that element is among its competing phases.", "r²SCAN can give a metal moments that are too large, or that the real one lacks, and can choose the wrong order."], "caution": "The crystal's structure or ground state is in some doubt; see the notes after the results.", "values": {"log_moment_slope_with_log_volume": 0.95, "hydrostatic_bulk_modulus_GPa": 80.9}, "structure": {"cell": {"a": 7.041, "c": 3.886}, "sites": [["Ca", "1a", 0, 0, 0], ["Fe", "3j", 0.5494, 0.4506, 0], ["Fe", "3k", 0.2129, 0.7871, 0.5], ["As", "1c", "1/3", "2/3", 0], ["As", "3k", 0.8205, 0.1795, 0.5]], "relaxed_in": "r²SCAN", "starting_structure": "a calculated one from the Alexandria database"}, "ground_state": {"method": "r²SCAN", "program": "dft", "energy_above_hull_meV_per_atom": 100, "magnetic_order": "antiferromagnetic"}, "notes_on_the_results": {"notes": ["With 2% less and more volume (steps of 0.02 in ln V), and the shape and atoms relaxed, in the same magnetic order, the pressure changes by +1.67 and −1.57 GPa, which is a bulk modulus of 80.9 GPa. Each 1% of volume changes a by 0.35% and c by 0.30%.", "The integral of the spin density's size, which is 1.62 μB per atom, changes by −1.99% when squeezed and by +1.80% when stretched, so d ln m/d ln V is 0.95.", "The remaining notes are on the crystal's structure and ground state.", "In its magnetic order, a distortion strains the crystal by up to 0.5% and shifts atoms by up to 0.04 Å, which is averaged out in the structure that is given."]}, "run_times": {"this_property": ["r²SCAN relaxation in a fixed cell, 7 runs (22 atoms, 256 k-points, spin-polarised): from 2.9 min (2 steps) to 8.2 min (5 steps) on 16 vCPUs, summing to 35 min."]}}